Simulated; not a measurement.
{"formula": "LuSi", "space_group": "Cmcm", "property": "relaxed structure and ground state", "method": {"name": "r²SCAN", "program": "VASP 6.6.1", "in_general": "The crystal is relaxed with density functional theory in VASP, a plane-wave PAW code, using r²SCAN, a meta-GGA functional, with spin. DFT starts from a learned potential's guess (PET-MAD or PET-OMat) where that lies near the starting structure, and from the starting structure too where the guess goes far. A few collinear magnetic orders are tried wherever a moment survives, and the relaxation keeps the starting symmetry unless such an order lowers it. All this is at 0 K, for perfectly ordered crystals, without zero-point energy, spin–orbit coupling, a Hubbard U or long-range dispersion forces. VASP gives the energies, forces and stresses, and our own optimiser moves the atoms and the cell, with the stress corrected for the finite cutoff."}, "structure": {"cell": {"a": 4.145, "b": 10.253, "c": 3.753}, "sites": [["Lu", "4c", 0, 0.1405, 0.25], ["Si", "4c", 0, 0.4216, 0.25]], "relaxed_in": "r²SCAN", "starting_structure": "a calculated one from the Materials Project", "before_relaxation": {"space_group": "Cmcm", "cell": {"a": 4.155, "b": 10.261, "c": 3.744}, "sites": [["Lu", "4c", 0, 0.1407, 0.25], ["Si", "4c", 0, 0.4216, 0.25]]}}, "values": {"volume_Å3_per_atom": 19.94, "density_g_per_cm3": 8.46, "formation_energy_eV_per_atom": -0.84, "cohesive_energy_eV_per_atom": 5.33, "band_gap_eV": 0.0, "magnetic_order": "none"}, "notes_on_the_results": {"notes": ["Relaxed LuSi: space group Cmcm, 4 atoms in the primitive cell, 19.94 Å³ per atom, 8.46 g/cm³", "Neighbours: Lu has 7 Si (4 at 2.87, 1 at 2.88 and 2 at 3.05 Å) and 6 Lu (2 at 3.44 and 4 at 3.59 Å). Si has 2 Si at 2.47 Å (99° apart) and 7 Lu (4 at 2.87, 1 at 2.88 and 2 at 3.05 Å).", "Formation energy: −0.840 eV per atom, from hcp Lu (space group P6_3/mmc, ferromagnetic in r²SCAN, unlike the real metal; the moments lower it by about 25 meV per atom) and Si (space group Fd-3m).", "Cohesive energy: 5.33 eV per atom, from free atoms. The elements' own are Lu 4.31, Si 4.67. These all leave out spin–orbit coupling, which usually lowers a free atom's energy more than a bound one's, and so would probably lower the crystal's cohesive energy.", "Magnetism: no moments. No lower state came from starting with parallel spins.", "Band gap (r²SCAN): none, so it is a metal. The density of states at the Fermi level, averaged over about 0.1 eV, is 0.43 per eV per atom."]}, "run_times": {"this_calculation": ["VASP, r²SCAN single point, 3 runs (4 atoms, light settings): from 62 s (270 k-points) to 2.4 min (270 k-points, spin-polarised) on 4 vCPUs (AMD EPYC), summing to 5.0 min.", "The learned potential PET-OMat, finite-difference Hessian to precondition DFT's relaxation, 2 runs (4 atoms): 12 s each on 4 vCPUs (AMD EPYC).", "VASP, r²SCAN relaxation, 2 runs (4 atoms, 3 steps): 2.3 min (240 k-points) and 8.2 min (1,408 k-points) on 16 vCPUs (AMD EPYC).", "VASP, r²SCAN single point with band energies (4 atoms, 576 k-points, bands at 250 k-points): 2.6 min on 16 vCPUs (AMD EPYC).", "Together these used 3.8 vCPU-hours."]}}